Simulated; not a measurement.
{"formula": "Ti7Nb3Ga3Sb3", "space_group": "P-62m", "property": "orbital make-up of the electronic states", "method": {"name": "r²SCAN, with Löwdin's projections of the states", "program": "our DFT code", "known_error": "In our tests on 61 crystals, our DFT code and VASP agreed within 0.05 eV on a centre and 1 point on a share nine times in ten, but another choice of orbitals often changes a share by 10 to 60% of itself, and typically moves a centre by 0.1 eV, or by 0.3 for an early metal's d and 0.7 for a metal's p."}, "notes": ["Our DFT code projects the states on free atoms' orbitals, made orthogonal by Löwdin's method, and our own script averages over energy, so counts and shares are approximate.", "A shell's centre is the mean energy of the middle 80% of its filled states, over all its element's atoms, and its marks are the means around their 10% and 90% points. Its count includes its share of the bonds, so a formally empty shell has one too.", "Energies are from the Fermi level, and states are counted down to −17 eV. A shell may have gaps between its marks, so its centre is a mean and needn't be a level. Weight in a distant band can pull a mark far out, and the centre too.", "Densities of states are of both spins, and are converged to about 5%, except beside narrow peaks and in dips. Those at the Fermi level are averaged over about 0.1 eV, so beside a steep edge they take in its tail.", "The rest of the states lies in shells that aren't named, such as most elements' outer s, or in no orbital, as between the atoms. Most metals' empty p shells aren't projected on, so their neighbours' counts and shares take in part of that weight.", "These states are calculated without spin–orbit coupling, which would split Sb 5p.", "The remaining notes are on the crystal's structure and ground state.", "r²SCAN can give a metal moments that are too large, or that the real one lacks, and can choose the wrong order."], "caution": "The crystal's structure or ground state is in some doubt; see the notes after the results.", "structure": {"cell": {"a": 7.847, "c": 5.287}, "sites": [["Ti", "3f", 0.217, 0, 0], ["Ti", "4h", "1/3", "2/3", 0.2619], ["Nb", "3g", 0.7451, 0, 0.5], ["Ga", "3g", 0.3873, 0, 0.5], ["Sb", "3f", 0.5937, 0, 0]], "relaxed_in": "r²SCAN", "starting_structure": "a calculated one, made by putting other elements into a structure from the Materials Project or the Crystallography Open Database and relaxing it with the learned potential PET-OMat"}, "values": {"filled_shells": {"Ti 3d": {"electrons_per_atom": 3.0, "centre_eV": -1.5, "lower_mark_eV": -4.5, "upper_mark_eV": -0.3}, "Nb 4d": {"electrons_per_atom": 4.4, "centre_eV": -1.8, "lower_mark_eV": -4.9, "upper_mark_eV": -0.4}, "Ga 4s": {"electrons_per_atom": 1.2, "centre_eV": -6.71, "lower_mark_eV": -8.2, "upper_mark_eV": -3.4}, "Ga 4p": {"electrons_per_atom": 2.5, "centre_eV": -2.56, "lower_mark_eV": -6.2, "upper_mark_eV": -1.1}, "Sb 5s": {"electrons_per_atom": 1.4, "centre_eV": -10.55, "lower_mark_eV": -11.4, "upper_mark_eV": -6.7}, "Sb 5p": {"electrons_per_atom": 3.6, "centre_eV": -3.93, "lower_mark_eV": -6.1, "upper_mark_eV": -1.9}}, "states_at_the_fermi_level_per_eV_per_atom": 0.61, "mean_states_per_eV_per_atom_in_ranges_from_the_fermi_level": {"−1.5 to 0 eV": 0.88, "−0.3 to 0 eV": 0.78, "0 to 0.3 eV": 0.56, "0 to 1.5 eV": 0.78}, "shares_at_the_fermi_level_percent": {"Ti 3d": 61, "Nb 4d": 28, "Ga 4p": 4, "Sb 5p": 2, "the rest": 5}, "states_at_the_fermi_level_per_eV_per_atom_of_its_element": {"Ti 3d": 0.86, "Nb 4d": 0.92, "Ga 4s": 0.007, "Ga 4p": 0.12, "Sb 5s": 0.013, "Sb 5p": 0.052}}, "ground_state": {"method": "r²SCAN", "program": "our DFT code", "energy_above_hull_meV_per_atom": 77, "magnetic_order": "antiferromagnetic", "kind_of_order_is_decided_in_this_method": false}, "notes_on_the_results": {"notes": ["Within 1.5 eV of the Fermi level the density of states, per eV and atom and averaged over about 0.1 eV, is highest (1.17) at the upper end of that range. Within 1.5 eV of the Fermi level it is lowest (0.47) at +0.10 eV.", "The remaining notes are on the crystal's structure and ground state.", "The magnetic order is undecided, since the lowest states are too close to rank with confidence."]}, "run_times": {"this_property": ["Our DFT code, r²SCAN single point with density of states (32 atoms, 144 k-points, 700-point k-mesh for the density of states, spin-polarised): 4.0 min on 16 vCPUs (AMD EPYC)."]}}